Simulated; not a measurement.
{"formula": "Li4CoGeO6", "space_group": "C2", "property": "effective masses", "method": {"name": "r²SCAN+U without spin–orbit coupling or phonons, as the bare bands' conductivity masses, averaged over each edge's carriers at 300 K", "program": "The DFT code and BoltzTraP2 26.3.1"}, "notes": ["A carrier's mass is the harmonic mean over directions.", "The distance to the next band is the least at one k-point, among the states within 0.1 eV of the edge.", "A density-of-states mass is that of one band with both spins which would hold as many carriers.", "The moments are held in their order, which a real crystal may have lost at 300 K. Another order, even of nearly the same energy, can halve or double a heavy mass.", "These masses can depend strongly on the U, and with the same U two codes differed by a quarter in one of our tests. Real carriers in such a crystal may hop as small polarons, which are left out.", "Coordinates of k are in the reciprocal axes of the conventional cell.", "The remaining notes are on the crystal's structure and ground state.", "In our tests on oxides, the gap in r²SCAN with a U missed measured ones by 0.5 eV on average, and was about as often too wide as too narrow.", "r²SCAN+U can choose the wrong magnetic order, or give one to a crystal that really has none."], "caution": "Some of these results are doubtful; see the notes after them.", "values": {"electron_mass_mₑ": 15, "electron_masses_by_direction_mₑ": {"at 4° from [101]": 7.5, "along b": 26, "at 3° from [10−1]": 41}, "electron_density_of_states_mass_mₑ": 7.7, "effective_density_of_conduction_states_at_300_K_per_cm3": 5.4e+20, "conduction_bottom_at": "zone-boundary point k = (0, 1, 0)", "distance_to_the_next_conduction_band_of_its_spin_eV": 0.52, "distance_to_the_conduction_bottom_of_the_other_spin_eV": 0.2, "hole_mass_mₑ": 2.7, "hole_masses_by_direction_mₑ": {"at 4° from [101]": 1.4, "along b": 2.9, "at 6° from [10−1]": 21}, "hole_density_of_states_mass_mₑ": 3.1, "effective_density_of_valence_states_at_300_K_per_cm3": 1.3e+20, "valence_top_at": "zone-boundary point k = (0, 1, 0)", "distance_to_the_next_valence_band_of_its_spin_eV": 0.25, "distance_to_the_valence_top_of_the_other_spin_eV": 0.14}, "structure": {"cell": {"a": 4.921, "b": 8.458, "c": 5.01, "beta": 109.5}, "sites": [["Li", "2a", 0, 0, 0], ["Li", "2a", 0, 0.3214, 0], ["Li", "2a", 0, 0.6401, 0], ["Li", "2b", 0, 0.1549, 0.5], ["Co", "2b", 0, 0.4867, 0.5], ["Ge", "2b", 0, 0.8245, 0.5], ["O", "4c", 0.2137, 0.6565, 0.7241], ["O", "4c", 0.2494, 0.8392, 0.2788], ["O", "4c", 0.2469, 0.4767, 0.2756]], "relaxed_in": "r²SCAN+U (U = 2.3 eV on Co)", "starting_structure": "a calculated one from the Open Quantum Materials Database"}, "ground_state": {"method": "r²SCAN+U", "program": "dft", "energy_above_hull_meV_per_atom": 0, "magnetic_order": "ferromagnetic", "kind_of_order_is_decided_in_this_method": false}, "notes_on_the_results": {"notes": ["The remaining notes are on the crystal's structure and ground state.", "The magnetic order is undecided, since the lowest states are too close to rank with confidence.", "The gap depends on the order: in r²SCAN+U and on the same k-points, another state, with opposed spins and no net moment, has a gap that is 0.11 eV wider."], "on_the_method": {"known_error": "We have no test on magnets or on bands as narrow as its electrons', whose masses depend strongly on the functional and the U, and whose real carriers often hop as small polarons."}}, "run_times": {"this_property": ["r²SCAN+U single point with band energies, 5 runs (12 atoms, 8×8×8 k-mesh, spin-polarised): from 15 s (bands at 127 k-points) to 27 s (bands at 320 k-points) on 16 vCPUs (AMD EPYC), summing to 97 s.", "BoltzTraP2, band interpolation and Boltzmann transport (12 atoms, 6 bands, 539 irreducible k-points): 11 s on 4 vCPUs (AMD EPYC).", "Together these used 27 vCPU-minutes."]}}